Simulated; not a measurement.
{"formula": "MgSiO3", "space_group": "C2/c", "property": "point defect", "of": {"defect": "Co on Mg's site", "site": ["Mg", "4e", 0, 0.0976, 0.25]}, "method": {"name": "HSE06 supercell at one k-point, with the atoms held where r²SCAN left them after a search in PBEsol, and corrected for its size", "program": "VASP 6.6.1, with our DFT code for the band gap and the permittivities, and pydefect 0.10.1 for the correction", "known_error": "Twelve levels of V to Ni in five semiconductors, none an oxide or halide, lay 0.2 eV too near the valence band on average and up to 0.75."}, "notes": ["VASP then ran HSE06 on five of the defect's structures and on the perfect cell, with the atoms held. Those are the states that were stable in r²SCAN or might become so, with any other spin that lay lowest in PBEsol but that neither of the two could hold, and the hybrid hasn't tested any other charge. The valence-band top is the perfect cell's highest level, moved by r²SCAN's step from its k-point to the true top, and the gap of 6.6 eV is HSE06's by our DFT code.", "Where Co has a partly filled d or f shell, its levels are less sure, since its structures and spins come from semilocal functionals, and a hybrid too can misplace such a shell.", "Only the nearest neighbours are listed, so longer bonds may be left out.", "The remaining notes are on the crystal's structure and ground state.", "The gap in r²SCAN is typically 20 to 30% too narrow, by our tests."], "caution": "Some of these results are doubtful; see the notes after them.", "structure": {"cell": {"a": 10.064, "b": 8.719, "c": 5.309, "beta": 112.5}, "sites": [["Mg", "4e", 0, 0.0976, 0.25], ["Mg", "4e", 0, 0.7378, 0.25], ["Si", "8f", 0.2081, 0.4097, 0.2039], ["O", "8f", 0.1183, 0.0931, 0.6647], ["O", "8f", 0.1222, 0.2521, 0.1579], ["O", "8f", 0.1513, 0.4709, 0.8827]], "relaxed_in": "r²SCAN", "starting_structure": "a calculated one from the Materials Project"}, "values": {"host_band_gap_eV": 6.58, "stable_charges": [1, 0, -1], "transition_levels": [{"charges": "+1/0", "above_valence_band_eV": 1.37, "below_conduction_band_eV": 5.21}, {"charges": "0/-1", "above_valence_band_eV": 5.98, "below_conduction_band_eV": 0.6}]}, "ground_state": {"method": "r²SCAN", "program": "our DFT code", "energy_above_hull_meV_per_atom": 7, "magnetic_order": "none"}, "notes_on_the_results": {"notes": ["Charges from +3 to −1 were calculated, in a supercell of 80 atoms whose images lie 10.1 Å apart. There, at one mean-value k-point, away from Γ, VASP relaxed 29 defect structures with PBEsol, and then, with r²SCAN, the best at each charge that the defect held. A relaxation stops, often at its first step in the second functional, once it is predicted to gain under 4 meV more in the first or 8 meV in the second, and that gain is counted. One that runs out of steps may have up to 50 meV left. The size correction (after Kumagai and Oba) uses a static permittivity of 6.0 to 7.0 by axis. Of two sites it is on the one that is lowest at a charge of +1, by 0.42 eV in PBEsol. Its other charges were started only there, and on another site its levels may differ.", "As the Fermi level rises through the gap, the defect's charge goes from +1 to 0, then −1. (+1/0) lies 1.37 eV above the valence-band top and 5.21 eV below the conduction-band bottom. (0/−1) lies 5.98 eV above the valence-band top and 0.60 eV below the conduction-band bottom.", "Counting from the valence-band top, the study from r²SCAN's energies, in the same gap, has (+2/+1) at 0.06 eV; (+1/0) at 1.96 eV; (0/−1) at 5.67 eV.", "At a charge of +1, with four unpaired electrons and 83% of the atoms' spin on one Co, it has 6 O at 1.92 to 2.15 Å, where Mg had 6 O at 2.01 to 2.19 Å. At a charge of 0, with three unpaired electrons and 93% of the atoms' spin on one Co, it has 6 O at 2.01 to 2.21 Å, where Mg had 6 O at 2.01 to 2.19 Å. At a charge of −1, with two unpaired electrons and 96% of the atoms' spin on one Co, it has 6 O at 2.13 to 2.29 Å, where Mg had 6 O at 2.01 to 2.19 Å.", "In HSE06 some of the charge is in a band at a charge of +3, so that state is left out.", "In r²SCAN another spin lay about as low at a charge of +1. The hybrid may not have been run with that spin, so such a charge may be more stable than it seems here.", "HSE06 often makes so wide a gap too narrow, by a few tenths of an eV or, in the widest, by over 2 eV, so levels may lie further from one edge or both than is given, and one just inside the true gap may be missed.", "The remaining notes are on the crystal's structure and ground state.", "The crystal lies 7 meV per atom above another structure of this formula, a measured one (COD 1548551) in space group P2_1/c."]}, "run_times": {"this_property": ["Our DFT code, r²SCAN single point (20 atoms, 45 k-points): 10 s on 4 vCPUs (AMD EPYC 7R43).", "Our DFT code, HSE06 single point with band energies (20 atoms, 30 k-points, bands at 1 k-point): 41 s on 16 vCPUs (AMD EPYC).", "Our DFT code, r²SCAN single point with band energies (20 atoms, 100 k-points, bands at 4 k-points): 12 s on 4 vCPUs (AMD EPYC).", "Our DFT code, r²SCAN DFPT Γ-point phonons, permittivity and Born charges with their ground state (20 atoms, 45 k-points, further k-points of its own for the field's response): 2.0 min on 4 vCPUs (Intel Xeon Platinum 8488C).", "pydefect, finite-size charge corrections, 37 runs: 2 to 4 s each on 4 vCPUs, summing to 92 s.", "Its runs, timed or not, include those on the perfect crystal, and the semilocal search for the defect's structures."]}}